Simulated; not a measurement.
{"formula": "Cs2KAuO2", "space_group": "P4_2/mnm", "property": "effective masses", "method": {"name": "r²SCAN+rVV10 without spin–orbit coupling or phonons, as the bare bands' conductivity masses, averaged over each edge's carriers at 300 K", "program": "The DFT code and BoltzTraP2 26.3.1", "known_error": "We have no test on bands as narrow as its holes', whose masses depend strongly on the functional, and whose real carriers often hop as small polarons, while in our tests the electrons' masses of 12 semiconductors were 8% off HSE06's."}, "notes": ["A carrier's mass is the harmonic mean over directions.", "The distance to the next band is the least at one k-point, among the states within 0.1 eV of the edge.", "Spin–orbit coupling on its heavy atoms can change the masses markedly.", "Coordinates of k are in the reciprocal axes of the conventional cell.", "The remaining notes are on the crystal's structure and ground state.", "In our tests on compounds of Rh, Ir, Pd, Pt or Au with oxygen or a halogen, the gap in r²SCAN+rVV10 was typically 30 to 50% narrower than HSE06's, which may itself be too wide."], "structure": {"cell": {"a": 6.37, "c": 7.76}, "sites": [["Cs", "4d", 0, 0.5, 0.25], ["K", "2a", 0, 0, 0], ["Au", "2b", 0, 0, 0.5], ["O", "4f", 0.2776, 0.2776, 0]], "relaxed_in": "r²SCAN+rVV10", "starting_structure": "a calculated one, made by putting other elements into a structure from the Materials Project or the Crystallography Open Database and relaxing it with the learned potential PET-OMat"}, "values": {"electron_mass_mₑ": 0.61, "electron_masses_by_direction_mₑ": {"in the ab plane": 0.71, "along c": 0.48}, "electron_density_of_states_mass_mₑ": 0.97, "effective_density_of_conduction_states_at_300_K_per_cm3": 2.4e+19, "conduction_bottom_at": "near k = (0, 0, 0.36)", "distance_to_the_next_conduction_band_eV": 0.0, "hole_mass_mₑ": 3.0, "hole_masses_by_direction_mₑ": {"in the ab plane": 2.8, "along c": 3.5}, "hole_density_of_states_mass_mₑ": 2.8, "effective_density_of_valence_states_at_300_K_per_cm3": 1.2e+20, "valence_top_at": "Γ", "distance_to_the_next_valence_band_eV": 0.11}, "ground_state": {"method": "r²SCAN+rVV10", "program": "dft", "energy_above_hull_meV_per_atom": 39, "magnetic_order": "none"}, "run_times": {"this_property": ["r²SCAN+rVV10 single point with band energies, 2 runs (12 atoms, 36 k-points): 7 s (bands at 1 k-point) and 16 s (bands at 30 k-points) on 4 vCPUs (Intel Xeon).", "r²SCAN+rVV10 single point with band energies, 5 runs (12 atoms, 36 k-points): from 8 s (bands at 119 k-points) to 18 s (bands at 97 k-points) on 16 vCPUs, summing to 66 s.", "BoltzTraP2, band interpolation and Boltzmann transport (12 atoms, 6 bands, 275 irreducible k-points): 8 s on 4 vCPUs (Intel Xeon).", "Together these used 20 vCPU-minutes."]}}